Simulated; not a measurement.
{"formula": "C14H12BrClN2O4", "space_group": "P2_1", "property": "band gap", "method": {"name": "HSE06, without phonons or spin–orbit coupling, but for the values that name the coupling", "program": "dft", "known_error": ""}, "notes": ["HSE06's band edges were sought on its k-mesh, at points where the ground state's bands lie at or near their edges, and where its own levels pointed to a narrower gap. So a place that symmetry doesn't fix is usually taken from those bands, and is only rough.", "Coordinates of k are in the reciprocal axes of the conventional cell."], "structure": {"cell": {"a": 11.355, "b": 4.842, "c": 13.227, "beta": 92.01}, "sites": [["C", "2a", 0.0799, -0.0131, 0.4101], ["C", "2a", 0.1244, 0.2672, 0.1296], ["C", "2a", 0.1739, 0.0655, 0.0692], ["C", "2a", 0.1866, 0.1075, 0.5587], ["C", "2a", 0.1932, 0.4095, 0.2011], ["C", "2a", 0.2346, 0.1803, 0.7974], ["C", "2a", 0.27, 0.302, 0.607], ["C", "2a", 0.2894, 0.33, 0.7134], ["C", "2a", 0.2934, 0.0119, 0.0819], ["C", "2a", 0.3132, 0.3525, 0.2131], ["C", "2a", 0.3416, 0.5, 0.5677], ["C", "2a", 0.3636, 0.151, 0.1531], ["C", "2a", 0.3673, 0.6119, 0.4658], ["C", "2a", 0.3896, 0.514, 0.2872], ["H", "2a", -0.0079, 0.0007, 0.4401], ["H", "2a", 0.0314, 0.3147, 0.1203], ["H", "2a", 0.0781, 0.0555, 0.3319], ["H", "2a", 0.1137, 0.7765, 0.4174], ["H", "2a", 0.1206, 0.9542, 0.0133], ["H", "2a", 0.1536, 0.5686, 0.2467], ["H", "2a", 0.2244, 0.9614, 0.7815], ["H", "2a", 0.2844, 0.2146, 0.868], ["H", "2a", 0.3652, 0.2246, 0.4068], ["H", "2a", 0.3694, 0.7339, 0.282], ["H", "2a", 0.457, 0.1079, 0.1614], ["H", "2a", 0.4825, 0.4876, 0.2702], ["O", "2a", 0.1468, 0.9096, 0.6023], ["O", "2a", 0.1577, 0.1766, 0.4634], ["O", "2a", 0.3839, 0.8632, 0.4572], ["O", "2a", 0.3981, 0.6346, 0.6433], ["N", "2a", 0.3652, 0.5268, 0.7354], ["N", "2a", 0.3701, 0.4299, 0.3907], ["Br", "2a", 0.3654, 0.7486, 0.9972], ["Cl", "2a", 0.0886, 0.3163, 0.8153]], "relaxed_in": "r²SCAN+rVV10", "starting_structure": "a measured one from the Crystallography Open Database"}, "values": {"band_gap_eV": 3.86, "gap_type": "direct", "valence_top_at": "near k = (0.42, 0.45, −0.39)", "conduction_bottom_at": "near k = (0.42, 0.45, −0.39)", "least_direct_gap_eV": 3.86, "band_gap_with_spin_orbit_eV": 3.84}, "ground_state": {"method": "r²SCAN+rVV10", "program": "dft", "energy_above_hull_meV_per_atom": 329, "band_gap_eV": 3.04, "magnetic_order": "none"}, "notes_on_the_results": {"notes": ["The valence bands are as high at a point near k = (0.42, 0.45, 0.06), to within 0.01 eV.", "The gap with spin–orbit coupling is HSE06's, less the 0.02 eV that the coupling takes from the gap in r²SCAN on this structure."]}, "run_times": {"this_property": ["HSE06 single point with band energies (68 atoms, 8 k-points, bands at 7 k-points): 43 s on 32 vCPUs (AMD EPYC).", "r²SCAN single point, 2 runs (68 atoms): 13 s (12 k-points) and 28 s (60 k-points) on 16 vCPUs (AMD EPYC).", "r²SCAN single point with band energies, 3 runs (68 atoms, 12 k-points): from 15 s (bands at 10 k-points) to 40 s (bands at 60 k-points) on 16 vCPUs (AMD EPYC), summing to 92 s.", "r²SCAN+SOC single point with band energies (68 atoms, 12 k-points, with a search for the band edges over many further k-points): 2.5 min on 16 vCPUs (AMD EPYC).", "Together these used 99 vCPU-minutes.", "Of these, the runs added for a study of the band edges with spin–orbit coupling (methods run: r²SCAN, r²SCAN+SOC) used 76 vCPU-minutes.", "A calculation may also rest on runs that weren't added for it."]}}